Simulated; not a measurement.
{"formula": "CaLaY2", "space_group": "R-3m", "property": "optical response and colour of a metal", "method": {"name": "r²SCAN", "program": "dft", "known_error": "In our tests on 21 metals, its reflectance near 633 nm missed the measured one by 4 percentage points in the median, but by 19 to 28 in copper, TiN and AuAl₂, and in an earlier test by 38 in VN."}, "notes": ["The spectrum is that of independent particles, without local fields or spin–orbit coupling. The free electrons' damping isn't calculated, but taken as 0.1 eV. The transitions between bands are smeared by 0.1 eV, and their lifetimes, which would smooth peaks and dips, are left out.", "A reflectance is a flat surface's at normal incidence, and the colour is that of its mirror reflection in daylight. They and ε are means over polarisations. The film is free-standing and has that mean ε, and the sunlight is AM1.5G. The sphere is far smaller than the wavelength, and a value for a range is a mean over photon energy.", "These are the figures of the magnetic order that is given, and can change much with that order. The plasma energy and colour can be far off if the moments are false. r²SCAN misplaces the f levels of La, so the transitions from or to them are unreliable.", "The lowest plasmon is taken as the first energy at which ε₁ rises through zero with an ε₂ under 2, or under 5 if that zero is sharp. The strongest peak of energy loss can lie far higher. Over 8 eV ε₁ often grazes zero, so the plasmon can be many eV wide, and another zero could have counted. Its energy hasn't been tested against measurement."], "caution": "The crystal's structure or ground state is in some doubt; see the notes after the results.", "structure": {"cell": {"a": 3.697, "c": 36.749}, "sites": [["Ca", "3a", 0, 0, 0], ["La", "3b", 0, 0, 0.5], ["Y", "6c", 0, 0, 0.2468]], "relaxed_in": "r²SCAN", "starting_structure": "a calculated one from the Alexandria database"}, "values": {"unscreened_plasma_energy_of_free_electrons_eV": 2.68, "least_unscreened_plasma_energy_over_polarisations_eV": 2.59, "polarisation_of_plasmon_and_onset": "none, as they are those of the mean ε", "lowest_plasmon_eV": 10.06, "interband_onset_eV": null, "reflectance_percent": {"450 nm": 63, "550 nm": 61, "633 nm": 63, "650 nm": 63}, "permittivity_at_633_nm": {"ε1": -8.5, "ε2": 16}, "interband_ε2": {"0.5 eV": 78, "0.75 eV": 59, "1 eV": 38, "1.25 eV": 28, "1.5 eV": 24, "2 eV": 15, "3 eV": 6.3, "5 eV": 2.8}, "plasmonic_quality_−ε1/ε2_at_633_nm": 0.53, "colour_CIELAB": {"L*": 83, "a*": 1, "b*": -1, "C*": 2}, "sunlight_absorbed_by_an_opaque_piece_percent": 35, "daylight_through_a_10_nm_film_percent": 30, "width_of_hyperbolic_range_eV": 0.0, "absorption_of_a_small_sphere_in_water_um2_per_um3": {"400 to 700 nm": 24, "700 to 1350 nm": 5.2}, "mean_interband_ε2_from_800_to_2500_nm": 43}, "ground_state": {"method": "r²SCAN", "program": "dft", "energy_above_hull_meV_per_atom": 84, "magnetic_order": "ferromagnetic", "kind_of_order_is_decided_in_this_method": false}, "notes_on_the_results": {"notes": ["The free electrons' plasma energy is 2.68 eV (2.7 across c and 2.6 along c). The mean ε₁ first rises through zero at 5.99 eV, but with an ε₂ of 2.4 that is too damped to count as a plasmon. With such a loss a zero counts only if its width is under a fifth of its energy, and this one's width is 5.02 eV. The lowest zero that is sharp, or has little loss, is the plasmon at 10.06 eV.", "Up to 8 eV, the mean ε₂ of the transitions between bands has a local peak of 3.5 at 7.0 eV. It is already over 1 at 0.3 eV, the lowest energy that is looked at, so no onset is given. A clear window, in which it stays under 1 just above the plasmon, is looked for only where the plasmon lies under 5 eV.", "At 633 nm, depending on the polarisation, it reflects 62% across c and 64% along c, a contrast of 3 points by the unrounded values.", "Between 0.5 and 5 eV, a small sphere of it in water absorbs with its most prominent peak at 4.41 eV, where its cross-section for each volume is 136 μm² per μm³ and ε is −2.7 + 3.0i for the polarisation that absorbs most. The sphere's plasmon needs ε₁ near −3.5 and a small ε₂.", "From 0.3 eV, the lowest energy that is looked at, to 0.78 eV, ε₁ is negative for one polarisation and positive for another, and that is the widest of several such stretches. But to count as hyperbolic it has to be larger in size than ε₂ in both, and no such range is 0.05 eV wide. Within that stretch it comes nearest at 0.56 eV, where ε is −17 + 81i across c and 15 + 70i along c.", "The remaining notes are on the crystal's structure and ground state.", "The magnetic order is undecided, since a rougher run with opposed spins, which are slight within the atomic spheres, ended near or below parallel spins and wasn't followed up. DFT often gives a metal weak moments that the real one lacks, so this one's may not be real."]}, "run_times": {"this_property": ["r²SCAN single point with independent-particle optics (4 atoms, 1,600 k-points, 89 bands, k·p interpolation between the k-points, spin-polarised): 58 s on 16 vCPUs (Intel Xeon)."]}}